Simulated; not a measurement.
{"material": "monolayer ZrS₃ on TaC(100)", "family": "contacts to monolayer semiconductors", "design": {"channel": "ZrS3", "contact": "TaC", "face": null}, "system": "monolayer ZrS₃ on TaC(100)", "channel": "ZrS₃", "contact": "TaC", "contact_structure": "rock salt", "contact_face": "(100)", "method": "One unstrained sheet on a slab of the contact, relaxed in r²SCAN+rVV10 by our DFT code, with 0.1 eV of Gaussian smearing, from a structure that the learned potential PET-MAD had chosen and relaxed. The free sheet's HSE06 band edges, with spin–orbit shifts from r²SCAN in VASP, are placed by the electrostatic potential at the sheet's innermost atoms. The values are the cells' weighted mean.", "check_against_measurements": {"summary": "Against published spectra of 18 monolayers on clean conductors (such as those of Bruix et al.), hole barriers were 0.20 eV off (root mean square, and 0.64 at worst), and the change from one channel to another 0.13 eV off, while three monolayer transistors' electron barriers (Xing et al. and Liu et al.) were 0.16 to 0.63 eV under the calculated ones. The change from one contact to another is much less sure: in those spectra it was 0.23 eV off, no better than predicting no change (0.20), and in devices, mostly of thicker flakes that were calculated as one sheet, it was 0.34 eV off against 0.42, a gain that rests on one laboratory's series, with only 5 of 14 large calculated changes measured at half their size or more. One more measured contact gave no result, as its relaxation didn't settle. A later comparison, with one spectrum each of MoSSe, WSSe, PtTe₂, phosphorene, arsenene and PbI₂ (such as that of Sakano et al.), was worse: their hole barriers were 0.38 eV off (0.73 for phosphorene), and a change of channel 0.41 eV, against 0.73 for predicting none. Beyond those, only the dichalcogenides of Mo and W, PtSe₂, InSe and GaSe were compared. The other properties, the metallic compounds and most of the other contacts weren't.", "properties": {"electron barrier": {"bar": "missed, with an error of 0.23 eV in a change of contact in spectra, against 0.20 for predicting no change, though it met the bar in devices and, over all the spectra, for a change of channel", "least_change_taken_as_resolved": "0.45 eV"}, "hole barrier": {"bar": "missed, with an error of 0.23 eV in a change of contact in spectra, against 0.20 for predicting no change, though it met the bar in devices and, over all the spectra, for a change of channel", "least_change_taken_as_resolved": "0.45 eV"}}, "failed": {"a barrier's change between two contacts, against spectra": "an error in a change of 0.23 eV, against a bar of 0.40 and 0.20 for predicting no change, though it beat that against devices"}}, "limits": "This is an ideal, clean and static contact to an undoped sheet, unlike a metal that is evaporated straight onto one. The free sheet's edges are moved rigidly, which leaves out the contact's screening of the gap and the mixing of their states. Barriers read from transistors can be far lower. Only pure Fe, Co and Ni have spin, and no charge density wave is looked for, though a contact's free top layer can relax into one. The sheet can shift one thin slab's work function by up to about 0.3 eV.", "caution": "Some of these results are doubtful; see the notes after them.", "definitions": "The electron barrier is the sheet's conduction edge less the Fermi level, and the hole barrier the Fermi level less its valence edge. The spacing is between the two facing planes of atoms. The work of separation parts the two without letting either relax.", "free_sheet": {"structure": "ZrSe₃ type", "lattice_A": [3.635, 5.155], "ionisation_energy_eV": 6.634, "electron_affinity_eV": 4.61}, "values": {"electron_barrier_eV": -0.003, "hole_barrier_eV": 2.027, "work_function_of_slab_underside_eV": 3.668, "vacuum_level_change_on_adding_sheet_eV": 1.001, "rigid_work_of_separation_J_per_m2": 0.791, "spacing_between_outer_planes_A": 2.952}, "cells": [{"contact_thickness": "4 planes", "contact_strains": [0.0444, -0.0135], "area_A2": 112.42, "weight": 0.5, "values": {"electron_barrier_eV": -0.011, "hole_barrier_eV": 2.035, "work_function_of_slab_underside_eV": 3.632, "vacuum_level_change_on_adding_sheet_eV": 1.031, "rigid_work_of_separation_J_per_m2": 0.777, "spacing_between_outer_planes_A": 2.969}, "largest_force_eV_per_A": 0.037, "structure_from_learned_potential": {"cell_A": [[-7.269, 0.0, 0.0], [-3.635, -15.464, 0.0], [0.0, 0.0, 29.7]], "symbols": ["Zr", "Zr", "S", "S", "S", "S", "S", "S", "Zr", "Zr", "S", "S", "S", "S", "S", "S", "Zr", "Zr", "S", "S", "S", "S", "S", "S", "Zr", "Zr", "S", "S", "S", "S", "S", "S", "Zr", "Zr", "S", "S", "S", "S", "S", "S", "Zr", "Zr", "S", "S", "S", "S", "S", "S", "Ta", "Ta", "Ta", "Ta", "Ta", "Ta", "Ta", "Ta", "Ta", "Ta", "Ta", "C", "C", "C", "C", "C", "C", "C", "C", "C", "C", "C", "Ta", "Ta", "Ta", "Ta", "Ta", "Ta", "Ta", "Ta", "Ta", "Ta", "Ta", "C", "C", "C", "C", "C", "C", "C", "C", "C", "C", "C", "Ta", "Ta", "Ta", "Ta", "Ta", "Ta", "Ta", "Ta", "Ta", "Ta", "Ta", "C", "C", "C", "C", "C", "C", "C", "C", "C", "C", "C", "Ta", "Ta", "Ta", "Ta", "Ta", "Ta", "Ta", "Ta", "Ta", "Ta", "Ta", "C", "C", "C", "C", "C", "C", "C", "C", "C", "C", "C"], "positions_A": [[-8.078, -12.429, 21.153], [-6.285, -9.841, 18.394], [-8.192, -10.856, 16.741], [-6.251, -11.418, 22.698], [-8.085, -8.796, 16.878], [-6.317, -8.261, 22.7], [-8.091, -9.842, 20.247], [-6.278, -7.264, 19.239], [-8.122, -7.245, 21.119], [-6.358, -4.726, 18.293], [-8.124, -5.919, 16.818], [-6.319, -6.186, 22.672], [-8.373, -3.91, 16.381], [-6.266, -3.143, 22.569], [-8.163, -4.671, 20.109], [-6.324, -2.103, 19.108], [-4.444, -12.435, 21.118], [-2.652, -9.842, 18.415], [-4.493, -10.89, 16.875], [-2.641, -11.413, 22.693], [-4.385, -8.83, 16.748], [-2.658, -8.265, 22.697], [-4.479, -9.839, 20.248], [-2.702, -7.262, 19.25], [-4.488, -7.25, 21.152], [-2.726, -4.743, 18.269], [-4.535, -5.633, 16.441], [-2.665, -6.19, 22.675], [-4.634, -3.595, 16.817], [-2.665, -3.142, 22.571], [-4.524, -4.702, 20.112], [-2.6, -2.116, 19.107], [-4.462, -2.108, 20.993], [-2.58, 0.505, 18.294], [-4.301, -0.631, 16.813], [-2.657, -1.07, 22.564], [-4.392, 1.407, 16.438], [-2.613, 1.973, 22.675], [-4.405, 0.485, 20.113], [-2.654, 3.046, 19.239], [-0.827, -2.108, 21.041], [1.064, 0.525, 18.267], [-0.552, -0.312, 16.374], [1.011, -1.07, 22.566], [-0.812, 1.693, 16.824], [1.001, 1.978, 22.68], [-0.765, 0.453, 20.107], [1.041, 3.044, 19.249], [-5.9, -2.814, 13.587], [-3.019, -1.399, 13.587], [-0.044, -0.043, 13.653], [-7.628, -7.034, 13.606], [-4.628, -5.648, 13.657], [-1.603, -4.163, 13.654], [-9.239, -11.226, 13.606], [-6.275, -9.839, 13.584], [-3.315, -8.449, 13.605], [-7.926, -14.022, 13.658], [-4.925, -12.642, 13.606], [-5.803, -14.762, 13.767], [-10.082, -13.346, 13.778], [-7.083, -11.939, 13.775], [-3.78, -3.506, 13.765], [-0.824, -2.107, 13.758], [-5.137, -0.71, 13.762], [-5.47, -7.741, 13.773], [-2.472, -6.335, 13.777], [-6.751, -4.918, 13.768], [-4.122, -10.539, 13.756], [-8.43, -9.14, 13.753], [-0.826, -2.109, 11.455], [-5.122, -0.703, 11.455], [-5.782, -14.762, 11.455], [-2.478, -6.326, 11.455], [-6.774, -4.92, 11.455], [-3.8, -3.515, 11.455], [-4.13, -10.544, 11.455], [-8.426, -9.138, 11.455], [-5.452, -7.732, 11.455], [-10.078, -13.356, 11.455], [-7.104, -11.95, 11.455], [-7.93, -14.058, 11.543], [-4.956, -12.653, 11.543], [-9.252, -11.247, 11.543], [-5.948, -2.812, 11.543], [-2.974, -1.406, 11.543], [0.0, 0.0, 11.543], [-7.6, -7.029, 11.543], [-4.626, -5.623, 11.543], [-1.652, -4.218, 11.543], [-6.278, -9.841, 11.543], [-3.304, -8.435, 11.543], [-2.974, -1.406, 9.348], [0.0, 0.0, 9.348], [-7.93, -14.058, 9.348], [-4.626, -5.623, 9.348], [-1.652, -4.218, 9.348], [-5.948, -2.812, 9.348], [-6.278, -9.841, 9.348], [-3.304, -8.435, 9.348], [-7.6, -7.029, 9.348], [-4.956, -12.653, 9.348], [-9.252, -11.247, 9.348], [-10.078, -13.356, 9.242], [-7.104, -11.95, 9.242], [-4.13, -10.544, 9.242], [-0.826, -2.109, 9.242], [-5.122, -0.703, 9.242], [-5.782, -14.762, 9.242], [-2.478, -6.326, 9.242], [-6.774, -4.92, 9.242], [-3.8, -3.515, 9.242], [-8.426, -9.138, 9.242], [-5.452, -7.732, 9.242], [-5.122, -0.703, 7.202], [-5.782, -14.762, 7.202], [-10.078, -13.356, 7.202], [-6.774, -4.92, 7.202], [-3.8, -3.515, 7.202], [-0.826, -2.109, 7.202], [-8.426, -9.138, 7.202], [-5.452, -7.732, 7.202], [-2.478, -6.326, 7.202], [-7.104, -11.95, 7.202], [-4.13, -10.544, 7.202], [-4.956, -12.653, 7.0], [-9.252, -11.247, 7.0], [-6.278, -9.841, 7.0], [-2.974, -1.406, 7.0], [0.0, 0.0, 7.0], [-7.93, -14.058, 7.0], [-4.626, -5.623, 7.0], [-1.652, -4.218, 7.0], [-5.948, -2.812, 7.0], [-3.304, -8.435, 7.0], [-7.6, -7.029, 7.0]]}, "structure_after_dft": {"cell_A": [[-7.269, 0.0, 0.0], [-3.635, -15.464, 0.0], [0.0, 0.0, 29.7]], "symbols": ["Zr", "Zr", "S", "S", "S", "S", "S", "S", "Zr", "Zr", "S", "S", "S", "S", "S", "S", "Zr", "Zr", "S", "S", "S", "S", "S", "S", "Zr", "Zr", "S", "S", "S", "S", "S", "S", "Zr", "Zr", "S", "S", "S", "S", "S", "S", "Zr", "Zr", "S", "S", "S", "S", "S", "S", "Ta", "Ta", "Ta", "Ta", "Ta", "Ta", "Ta", "Ta", "Ta", "Ta", "Ta", "C", "C", "C", "C", "C", "C", "C", "C", "C", "C", "C", "Ta", "Ta", "Ta", "Ta", "Ta", "Ta", "Ta", "Ta", "Ta", "Ta", "Ta", "C", "C", "C", "C", "C", "C", "C", "C", "C", "C", "C", "Ta", "Ta", "Ta", "Ta", "Ta", "Ta", "Ta", "Ta", "Ta", "Ta", "Ta", "C", "C", "C", "C", "C", "C", "C", "C", "C", "C", "C", "Ta", "Ta", "Ta", "Ta", "Ta", "Ta", "Ta", "Ta", "Ta", "Ta", "Ta", "C", "C", "C", "C", "C", "C", "C", "C", "C", "C", "C"], "positions_A": [[-8.075, -12.43, 21.071], [-6.279, -9.841, 18.344], [-8.218, -10.862, 16.665], [-6.252, -11.408, 22.633], [-8.052, -8.795, 16.812], [-6.305, -8.276, 22.633], [-8.087, -9.848, 20.201], [-6.278, -7.267, 19.172], [-8.115, -7.25, 21.046], [-6.349, -4.707, 18.26], [-8.114, -5.879, 16.767], [-6.309, -6.202, 22.616], [-8.302, -3.836, 16.441], [-6.272, -3.145, 22.541], [-8.153, -4.681, 20.105], [-6.311, -2.1, 19.089], [-4.442, -12.432, 21.046], [-2.644, -9.841, 18.355], [-4.505, -10.885, 16.812], [-2.634, -11.404, 22.63], [-4.34, -8.819, 16.666], [-2.654, -8.279, 22.629], [-4.47, -9.835, 20.201], [-2.681, -7.265, 19.182], [-4.481, -7.253, 21.071], [-2.716, -4.728, 18.245], [-4.528, -5.633, 16.46], [-2.658, -6.206, 22.62], [-4.61, -3.576, 16.775], [-2.662, -3.145, 22.542], [-4.514, -4.698, 20.106], [-2.612, -2.117, 19.089], [-4.461, -2.109, 20.958], [-2.573, 0.49, 18.26], [-4.312, -0.64, 16.775], [-2.651, -1.074, 22.542], [-4.394, 1.418, 16.46], [-2.613, 1.983, 22.616], [-4.408, 0.48, 20.106], [-2.644, 3.049, 19.172], [-0.826, -2.109, 20.995], [1.063, 0.511, 18.245], [-0.62, -0.381, 16.442], [1.009, -1.073, 22.542], [-0.807, 1.662, 16.767], [1.005, 1.987, 22.619], [-0.77, 0.463, 20.105], [1.029, 3.048, 19.182], [-5.922, -2.826, 13.608], [-2.999, -1.391, 13.608], [-0.012, -0.038, 13.648], [-7.616, -7.024, 13.627], [-4.62, -5.649, 13.664], [-1.641, -4.179, 13.648], [-9.237, -11.231, 13.632], [-6.278, -9.841, 13.597], [-3.318, -8.45, 13.632], [-7.936, -14.032, 13.664], [-4.94, -12.658, 13.627], [-5.793, -14.764, 13.733], [-10.08, -13.349, 13.749], [-7.087, -11.947, 13.742], [-3.789, -3.508, 13.738], [-0.826, -2.108, 13.718], [-5.132, -0.709, 13.738], [-5.469, -7.735, 13.742], [-2.476, -6.332, 13.749], [-6.763, -4.917, 13.733], [-4.124, -10.543, 13.728], [-8.431, -9.138, 13.728], [-0.826, -2.109, 11.466], [-5.122, -0.703, 11.466], [-5.782, -14.762, 11.466], [-2.478, -6.326, 11.466], [-6.774, -4.92, 11.466], [-3.8, -3.515, 11.466], [-4.13, -10.544, 11.466], [-8.426, -9.138, 11.466], [-5.452, -7.732, 11.466], [-10.078, -13.356, 11.466], [-7.104, -11.95, 11.466], [-7.93, -14.058, 11.576], [-4.956, -12.653, 11.576], [-9.252, -11.247, 11.576], [-5.948, -2.812, 11.576], [-2.974, -1.406, 11.576], [0.0, 0.0, 11.576], [-7.6, -7.029, 11.576], [-4.626, -5.623, 11.576], [-1.652, -4.218, 11.576], [-6.278, -9.841, 11.576], [-3.304, -8.435, 11.576], [-2.974, -1.406, 9.382], [0.0, 0.0, 9.382], [-7.93, -14.058, 9.382], [-4.626, -5.623, 9.382], [-1.652, -4.218, 9.382], [-5.948, -2.812, 9.382], [-6.278, -9.841, 9.382], [-3.304, -8.435, 9.382], [-7.6, -7.029, 9.382], [-4.956, -12.653, 9.382], [-9.252, -11.247, 9.382], [-10.078, -13.356, 9.252], [-7.104, -11.95, 9.252], [-4.13, -10.544, 9.252], [-0.826, -2.109, 9.252], [-5.122, -0.703, 9.252], [-5.782, -14.762, 9.252], [-2.478, -6.326, 9.252], [-6.774, -4.92, 9.252], [-3.8, -3.515, 9.252], [-8.426, -9.138, 9.252], [-5.452, -7.732, 9.252], [-5.122, -0.703, 7.224], [-5.782, -14.762, 7.224], [-10.078, -13.356, 7.224], [-6.774, -4.92, 7.224], [-3.8, -3.515, 7.224], [-0.826, -2.109, 7.224], [-8.426, -9.138, 7.224], [-5.452, -7.732, 7.224], [-2.478, -6.326, 7.224], [-7.104, -11.95, 7.224], [-4.13, -10.544, 7.224], [-4.956, -12.653, 7.054], [-9.252, -11.247, 7.054], [-6.278, -9.841, 7.054], [-2.974, -1.406, 7.054], [0.0, 0.0, 7.054], [-7.93, -14.058, 7.054], [-4.626, -5.623, 7.054], [-1.652, -4.218, 7.054], [-5.948, -2.812, 7.054], [-3.304, -8.435, 7.054], [-7.6, -7.029, 7.054]]}}, {"contact_thickness": "5 planes", "contact_strains": [0.0444, -0.0135], "area_A2": 112.42, "weight": 0.5, "values": {"electron_barrier_eV": 0.005, "hole_barrier_eV": 2.019, "work_function_of_slab_underside_eV": 3.703, "vacuum_level_change_on_adding_sheet_eV": 0.972, "rigid_work_of_separation_J_per_m2": 0.806, "spacing_between_outer_planes_A": 2.936}, "largest_force_eV_per_A": 0.037, "structure_from_learned_potential": {"cell_A": [[-7.269, 0.0, 0.0], [-3.635, -15.464, 0.0], [0.0, 0.0, 31.925]], "symbols": ["Zr", "Zr", "S", "S", "S", "S", "S", "S", "Zr", "Zr", "S", "S", "S", "S", "S", "S", "Zr", "Zr", "S", "S", "S", "S", "S", "S", "Zr", "Zr", "S", "S", "S", "S", "S", "S", "Zr", "Zr", "S", "S", "S", "S", "S", "S", "Zr", "Zr", "S", "S", "S", "S", "S", "S", "Ta", "Ta", "Ta", "Ta", "Ta", "Ta", "Ta", "Ta", "Ta", "Ta", "Ta", "C", "C", "C", "C", "C", "C", "C", "C", "C", "C", "C", "Ta", "Ta", "Ta", "Ta", "Ta", "Ta", "Ta", "Ta", "Ta", "Ta", "Ta", "C", "C", "C", "C", "C", "C", "C", "C", "C", "C", "C", "Ta", "Ta", "Ta", "Ta", "Ta", "Ta", "Ta", "Ta", "Ta", "Ta", "Ta", "C", "C", "C", "C", "C", "C", "C", "C", "C", "C", "C", "Ta", "Ta", "Ta", "Ta", "Ta", "Ta", "Ta", "Ta", "Ta", "Ta", "Ta", "C", "C", "C", "C", "C", "C", "C", "C", "C", "C", "C", "Ta", "Ta", "Ta", "Ta", "Ta", "Ta", "Ta", "Ta", "Ta", "Ta", "Ta", "C", "C", "C", "C", "C", "C", "C", "C", "C", "C", "C"], "positions_A": [[-8.086, -12.438, 23.378], [-6.295, -9.848, 20.62], [-8.202, -10.863, 18.968], [-6.26, -11.429, 24.923], [-8.095, -8.804, 19.103], [-6.325, -8.268, 24.925], [-8.101, -9.85, 22.473], [-6.284, -7.27, 21.464], [-8.13, -7.252, 23.343], [-6.363, -4.733, 20.516], [-8.129, -5.926, 19.043], [-6.327, -6.193, 24.897], [-8.378, -3.918, 18.605], [-6.276, -3.152, 24.791], [-8.168, -4.679, 22.332], [-6.332, -2.11, 21.329], [-4.453, -12.445, 23.343], [-2.662, -9.85, 20.64], [-4.504, -10.896, 19.097], [-2.651, -11.423, 24.919], [-4.398, -8.835, 18.979], [-2.667, -8.272, 24.922], [-4.488, -9.848, 22.473], [-2.71, -7.27, 21.474], [-4.496, -7.258, 23.378], [-2.732, -4.751, 20.494], [-4.538, -5.637, 18.661], [-2.672, -6.197, 24.9], [-4.637, -3.6, 19.042], [-2.674, -3.152, 24.792], [-4.53, -4.71, 22.336], [-2.607, -2.123, 21.329], [-4.471, -2.117, 23.215], [-2.587, 0.498, 20.518], [-4.31, -0.636, 19.037], [-2.667, -1.079, 24.786], [-4.398, 1.403, 18.662], [-2.622, 1.962, 24.901], [-4.413, 0.477, 22.337], [-2.663, 3.038, 21.465], [-0.836, -2.116, 23.264], [1.056, 0.518, 20.491], [-0.556, -0.314, 18.593], [1.002, -1.079, 24.789], [-0.818, 1.689, 19.052], [0.992, 1.967, 24.904], [-0.772, 0.444, 22.331], [1.033, 3.036, 21.474], [-5.899, -2.813, 15.805], [-3.021, -1.4, 15.805], [-0.047, -0.044, 15.876], [-7.628, -7.035, 15.824], [-4.629, -5.65, 15.88], [-1.602, -4.163, 15.876], [-9.239, -11.226, 15.825], [-6.275, -9.839, 15.802], [-3.313, -8.45, 15.822], [-7.925, -14.021, 15.88], [-4.923, -12.64, 15.825], [-5.805, -14.762, 15.991], [-10.083, -13.346, 16.003], [-7.083, -11.939, 16.0], [-3.781, -3.506, 15.99], [-0.824, -2.108, 15.982], [-5.138, -0.711, 15.986], [-5.47, -7.742, 15.998], [-2.471, -6.336, 16.001], [-6.75, -4.919, 15.992], [-4.122, -10.539, 15.98], [-8.429, -9.14, 15.978], [-0.826, -2.109, 13.684], [-5.122, -0.703, 13.684], [-5.782, -14.762, 13.684], [-2.478, -6.326, 13.684], [-6.774, -4.92, 13.684], [-3.8, -3.515, 13.684], [-4.13, -10.544, 13.684], [-8.426, -9.138, 13.684], [-5.452, -7.732, 13.684], [-10.078, -13.356, 13.684], [-7.104, -11.95, 13.684], [-7.93, -14.058, 13.75], [-4.956, -12.653, 13.75], [-9.252, -11.247, 13.75], [-5.948, -2.812, 13.75], [-2.974, -1.406, 13.75], [0.0, 0.0, 13.75], [-7.6, -7.029, 13.75], [-4.626, -5.623, 13.75], [-1.652, -4.218, 13.75], [-6.278, -9.841, 13.75], [-3.304, -8.435, 13.75], [-2.974, -1.406, 11.509], [0.0, 0.0, 11.509], [-7.93, -14.058, 11.509], [-4.626, -5.623, 11.509], [-1.652, -4.218, 11.509], [-5.948, -2.812, 11.509], [-6.278, -9.841, 11.509], [-3.304, -8.435, 11.509], [-7.6, -7.029, 11.509], [-4.956, -12.653, 11.509], [-9.252, -11.247, 11.509], [-10.078, -13.356, 11.503], [-7.104, -11.95, 11.503], [-4.13, -10.544, 11.503], [-0.826, -2.109, 11.503], [-5.122, -0.703, 11.503], [-5.782, -14.762, 11.503], [-2.478, -6.326, 11.503], [-6.774, -4.92, 11.503], [-3.8, -3.515, 11.503], [-8.426, -9.138, 11.503], [-5.452, -7.732, 11.503], [-5.122, -0.703, 9.338], [-5.782, -14.762, 9.338], [-10.078, -13.356, 9.338], [-6.774, -4.92, 9.338], [-3.8, -3.515, 9.338], [-0.826, -2.109, 9.338], [-8.426, -9.138, 9.338], [-5.452, -7.732, 9.338], [-2.478, -6.326, 9.338], [-7.104, -11.95, 9.338], [-4.13, -10.544, 9.338], [-4.956, -12.653, 9.26], [-9.252, -11.247, 9.26], [-6.278, -9.841, 9.26], [-2.974, -1.406, 9.26], [0.0, 0.0, 9.26], [-7.93, -14.058, 9.26], [-4.626, -5.623, 9.26], [-1.652, -4.218, 9.26], [-5.948, -2.812, 9.26], [-3.304, -8.435, 9.26], [-7.6, -7.029, 9.26], [0.0, 0.0, 7.207], [-7.93, -14.058, 7.207], [-4.956, -12.653, 7.207], [-1.652, -4.218, 7.207], [-5.948, -2.812, 7.207], [-2.974, -1.406, 7.207], [-3.304, -8.435, 7.207], [-7.6, -7.029, 7.207], [-4.626, -5.623, 7.207], [-9.252, -11.247, 7.207], [-6.278, -9.841, 7.207], [-7.104, -11.95, 7.0], [-4.13, -10.544, 7.0], [-8.426, -9.138, 7.0], [-5.122, -0.703, 7.0], [-5.782, -14.762, 7.0], [-10.078, -13.356, 7.0], [-6.774, -4.92, 7.0], [-3.8, -3.515, 7.0], [-0.826, -2.109, 7.0], [-5.452, -7.732, 7.0], [-2.478, -6.326, 7.0]]}, "structure_after_dft": {"cell_A": [[-7.269, 0.0, 0.0], [-3.635, -15.464, 0.0], [0.0, 0.0, 31.925]], "symbols": ["Zr", "Zr", "S", "S", "S", "S", "S", "S", "Zr", "Zr", "S", "S", "S", "S", "S", "S", "Zr", "Zr", "S", "S", "S", "S", "S", "S", "Zr", "Zr", "S", "S", "S", "S", "S", "S", "Zr", "Zr", "S", "S", "S", "S", "S", "S", "Zr", "Zr", "S", "S", "S", "S", "S", "S", "Ta", "Ta", "Ta", "Ta", "Ta", "Ta", "Ta", "Ta", "Ta", "Ta", "Ta", "C", "C", "C", "C", "C", "C", "C", "C", "C", "C", "C", "Ta", "Ta", "Ta", "Ta", "Ta", "Ta", "Ta", "Ta", "Ta", "Ta", "Ta", "C", "C", "C", "C", "C", "C", "C", "C", "C", "C", "C", "Ta", "Ta", "Ta", "Ta", "Ta", "Ta", "Ta", "Ta", "Ta", "Ta", "Ta", "C", "C", "C", "C", "C", "C", "C", "C", "C", "C", "C", "Ta", "Ta", "Ta", "Ta", "Ta", "Ta", "Ta", "Ta", "Ta", "Ta", "Ta", "C", "C", "C", "C", "C", "C", "C", "C", "C", "C", "C", "Ta", "Ta", "Ta", "Ta", "Ta", "Ta", "Ta", "Ta", "Ta", "Ta", "Ta", "C", "C", "C", "C", "C", "C", "C", "C", "C", "C", "C"], "positions_A": [[-8.082, -12.435, 23.289], [-6.287, -9.846, 20.56], [-8.243, -10.869, 18.87], [-6.258, -11.414, 24.851], [-8.054, -8.803, 19.036], [-6.314, -8.279, 24.85], [-8.095, -9.855, 22.417], [-6.285, -7.272, 21.388], [-8.123, -7.255, 23.26], [-6.36, -4.711, 20.47], [-8.122, -5.897, 18.993], [-6.319, -6.206, 24.832], [-8.32, -3.857, 18.645], [-6.276, -3.149, 24.755], [-8.161, -4.686, 22.319], [-6.32, -2.103, 21.304], [-4.449, -12.438, 23.261], [-2.653, -9.846, 20.566], [-4.522, -10.887, 19.032], [-2.641, -11.41, 24.847], [-4.336, -8.821, 18.877], [-2.662, -8.283, 24.846], [-4.479, -9.838, 22.417], [-2.691, -7.272, 21.399], [-4.49, -7.257, 23.288], [-2.726, -4.736, 20.457], [-4.539, -5.629, 18.668], [-2.665, -6.211, 24.836], [-4.621, -3.573, 19.001], [-2.67, -3.151, 24.756], [-4.524, -4.704, 22.319], [-2.614, -2.123, 21.303], [-4.467, -2.114, 23.169], [-2.573, 0.485, 20.47], [-4.315, -0.651, 19.002], [-2.659, -1.08, 24.756], [-4.393, 1.405, 18.669], [-2.618, 1.978, 24.833], [-4.41, 0.476, 22.32], [-2.652, 3.045, 21.388], [-0.833, -2.114, 23.211], [1.061, 0.511, 20.458], [-0.615, -0.369, 18.647], [1.005, -1.078, 24.756], [-0.81, 1.671, 18.995], [0.997, 1.982, 24.836], [-0.774, 0.458, 22.32], [1.024, 3.045, 21.4], [-5.918, -2.835, 15.851], [-3.004, -1.383, 15.851], [-0.009, -0.048, 15.895], [-7.616, -7.017, 15.872], [-4.614, -5.656, 15.911], [-1.644, -4.17, 15.895], [-9.235, -11.228, 15.88], [-6.278, -9.841, 15.838], [-3.321, -8.453, 15.879], [-7.942, -14.026, 15.911], [-4.94, -12.665, 15.872], [-5.798, -14.768, 15.982], [-10.083, -13.35, 16.004], [-7.078, -11.946, 15.997], [-3.788, -3.508, 15.993], [-0.826, -2.109, 15.976], [-5.134, -0.71, 15.993], [-5.477, -7.736, 15.997], [-2.474, -6.332, 16.004], [-6.759, -4.914, 15.982], [-4.121, -10.54, 15.982], [-8.434, -9.141, 15.982], [-0.826, -2.109, 13.758], [-5.122, -0.703, 13.758], [-5.782, -14.762, 13.758], [-2.478, -6.326, 13.758], [-6.774, -4.92, 13.758], [-3.8, -3.515, 13.758], [-4.13, -10.544, 13.758], [-8.426, -9.138, 13.758], [-5.452, -7.732, 13.758], [-10.078, -13.356, 13.758], [-7.104, -11.95, 13.758], [-7.93, -14.058, 13.762], [-4.956, -12.653, 13.762], [-9.252, -11.247, 13.762], [-5.948, -2.812, 13.762], [-2.974, -1.406, 13.762], [0.0, 0.0, 13.762], [-7.6, -7.029, 13.762], [-4.626, -5.623, 13.762], [-1.652, -4.218, 13.762], [-6.278, -9.841, 13.762], [-3.304, -8.435, 13.762], [-2.974, -1.406, 11.537], [0.0, 0.0, 11.537], [-7.93, -14.058, 11.537], [-4.626, -5.623, 11.537], [-1.652, -4.218, 11.537], [-5.948, -2.812, 11.537], [-6.278, -9.841, 11.537], [-3.304, -8.435, 11.537], [-7.6, -7.029, 11.537], [-4.956, -12.653, 11.537], [-9.252, -11.247, 11.537], [-10.078, -13.356, 11.542], [-7.104, -11.95, 11.542], [-4.13, -10.544, 11.542], [-0.826, -2.109, 11.542], [-5.122, -0.703, 11.542], [-5.782, -14.762, 11.542], [-2.478, -6.326, 11.542], [-6.774, -4.92, 11.542], [-3.8, -3.515, 11.542], [-8.426, -9.138, 11.542], [-5.452, -7.732, 11.542], [-5.122, -0.703, 9.337], [-5.782, -14.762, 9.337], [-10.078, -13.356, 9.337], [-6.774, -4.92, 9.337], [-3.8, -3.515, 9.337], [-0.826, -2.109, 9.337], [-8.426, -9.138, 9.337], [-5.452, -7.732, 9.337], [-2.478, -6.326, 9.337], [-7.104, -11.95, 9.337], [-4.13, -10.544, 9.337], [-4.956, -12.653, 9.314], [-9.252, -11.247, 9.314], [-6.278, -9.841, 9.314], [-2.974, -1.406, 9.314], [0.0, 0.0, 9.314], [-7.93, -14.058, 9.314], [-4.626, -5.623, 9.314], [-1.652, -4.218, 9.314], [-5.948, -2.812, 9.314], [-3.304, -8.435, 9.314], [-7.6, -7.029, 9.314], [0.0, 0.0, 7.234], [-7.93, -14.058, 7.234], [-4.956, -12.653, 7.234], [-1.652, -4.218, 7.234], [-5.948, -2.812, 7.234], [-2.974, -1.406, 7.234], [-3.304, -8.435, 7.234], [-7.6, -7.029, 7.234], [-4.626, -5.623, 7.234], [-9.252, -11.247, 7.234], [-6.278, -9.841, 7.234], [-7.104, -11.95, 7.055], [-4.13, -10.544, 7.055], [-8.426, -9.138, 7.055], [-5.122, -0.703, 7.055], [-5.782, -14.762, 7.055], [-10.078, -13.356, 7.055], [-6.774, -4.92, 7.055], [-3.8, -3.515, 7.055], [-0.826, -2.109, 7.055], [-5.452, -7.732, 7.055], [-2.478, -6.326, 7.055]]}}], "notes_on_the_results": {"notes": ["in the slab's own method the sheet's conduction edge lies at −0.21 eV from the Fermi level, so with 0.1 eV of smearing electrons enter that band and hold the Fermi level there; the electron barrier uses HSE06's edge with its spin–orbit shift, which lies at +0.21 eV from that one", "some of the sheet's atoms lie about a bond's length from the contact's, so mixed states may lie in its gap"]}, "run_times": ["starting structure from the learned potential PET-MAD, 2 runs (136 to 158 atoms): 98 to 168 s each on 16 vCPUs (AMD EPYC).", "r²SCAN+rVV10 relaxation in our DFT code, 2 runs (136 to 158 atoms): 507 to 576 s each on 60 vCPUs (Intel Xeon).", "r²SCAN+rVV10 single point in our DFT code, 2 runs (136 to 158 atoms): 218 to 240 s each on 60 vCPUs (AMD EPYC, Intel Xeon).", "r²SCAN+rVV10 single points on the whole and its two parts in our DFT code, 2 runs (136 to 158 atoms): 322 to 434 s each on 60 vCPUs (AMD EPYC)."]}